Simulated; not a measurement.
{"formula": "Hf2AuSb3", "space_group": "P-4m2", "property": "band gap", "method": {"name": "HSE06, without phonons or spin–orbit coupling, but for the values that name the coupling", "program": "dft", "known_error": "In our tests HSE06 closed several narrow gaps, of up to 0.3 eV, and an optical one of 0.75 eV. A zero can also be false where the real crystal has a lower symmetry."}, "structure": {"cell": {"a": 3.983, "c": 8.576}, "sites": [["Hf", "2g", 0, 0.5, 0.2681], ["Au", "1a", 0, 0, 0], ["Sb", "1b", 0.5, 0.5, 0], ["Sb", "2g", 0, 0.5, 0.6232]], "relaxed_in": "r²SCAN", "starting_structure": "a calculated one, made by putting other elements into a structure from the Materials Project or the Crystallography Open Database and relaxing it with the learned potential PET-OMat"}, "values": {"band_gap_eV": 0.0, "band_gap_with_spin_orbit_eV": 0.0}, "ground_state": {"method": "r²SCAN", "program": "dft", "energy_above_hull_meV_per_atom": 29, "band_gap_eV": 0.0, "band_gap_with_spin_orbit_eV": 0.0, "magnetic_order": "none"}, "notes_on_the_results": {"notes": ["When HSE06 is made self-consistent with spin–orbit coupling, there is still no gap."]}, "run_times": {"this_property": ["HSE06 single point with band energies (6 atoms, 128 k-points, bands at 4 k-points): 63 s on 16 vCPUs (AMD EPYC).", "r²SCAN+SOC single point with band energies (6 atoms, 196 k-points, with a search for the band edges over many further k-points): 29 s on 16 vCPUs (AMD EPYC).", "HSE06+SOC single point with band energies (6 atoms, 128 k-points, bands at 3 k-points): 4.4 min on 16 vCPUs (AMD EPYC).", "Together these used 95 vCPU-minutes."]}}